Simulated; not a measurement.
{"formula": "LaFeAl4", "space_group": "P2_1/m", "property": "magnetic ground state among collinear orders", "method": {"name": "r²SCAN", "program": "dft", "known_error": "On metals of V to Ni other than oxides and halides in our tests, it told rightly whether a magnet has a net moment or is an antiferromagnet in 82 of 96, made strong magnets' net moments 14% too large on average, and gave moments to 13 of 22 that have no magnetic order. Its competing phases and elements may have used any of our builds. Put on one zero, their energies agreed within 0.13 meV per atom in nine of ten, but about one magnetic run in fifty ended in another state."}, "notes": ["The moments are spins alone, and a site's is that within a sphere whose radius is about 0.4 of its atom's shortest bond.", "r²SCAN puts the magnetic metals Cr, Fe and Co too low in energy beside many of their compounds, so one that has been made can seem unstable, most of all where that element is among its competing phases.", "Plain r²SCAN's moments in the antiferromagnetic metals that we tested were about right where the measured ones are large, but 1 to 2 μB too high where those are about 2 μB or less. Plain r²SCAN also gives moments, small or large, to many metals that have no magnetic order."], "caution": "Some of these results are doubtful; see the notes after them.", "values": {"magnetic_order": "antiferromagnetic", "kind_of_order_is_decided_in_this_method": true, "net_moment_μB_per_formula_unit": 0.0, "site_moments_μB": {"La": [0.03, -0.03], "Fe": [2.06, -2.06]}, "list_of_orders_from_another_structure_or_filling": [{"order": "spins opposed in half of the Fe–Fe pairs at 4.03 Å, all at 4.16 Å, all at 6.75 Å and half at 8.06 Å", "energy_meV_per_magnetic_atom": -49}, {"order": "the ground state's order (spins opposed in half of the Fe–Fe pairs at 4.03 Å, all at 4.16 Å, none at 6.75 Å and none at 8.06 Å)", "energy_meV_per_magnetic_atom": -39}, {"order": "spins opposed in half of the Fe–Fe pairs at 4.03 Å, all at 4.16 Å, none at 6.75 Å and all at 8.06 Å", "energy_meV_per_magnetic_atom": -16.3}, {"order": "spins opposed in none of the Fe–Fe pairs at 4.03 Å, none at 4.16 Å, none at 6.75 Å and all at 8.06 Å", "energy_meV_per_magnetic_atom": -8.5}, {"order": "spins opposed in all of the Fe–Fe pairs at 4.03 Å, none at 4.16 Å, none at 6.75 Å and all at 8.06 Å", "energy_meV_per_magnetic_atom": -2.0}, {"order": "parallel spins", "energy_meV_per_magnetic_atom": 0}]}, "structure": {"cell": {"a": 4.21, "b": 6.657, "c": 8.292, "beta": 103.54}, "sites": [["La", "2e", 0.3952, 0.25, 0.7689], ["Fe", "2e", 0.6927, 0.25, 0.453], ["Al", "2a", 0, 0, 0], ["Al", "2e", 0.5788, 0.25, 0.1607], ["Al", "4f", 0.1664, 0.0566, 0.3764]], "relaxed_in": "r²SCAN", "starting_structure": "a guess, made by putting other elements into a known structure and scaling its cell"}, "ground_state": {"method": "r²SCAN", "program": "dft", "energy_above_hull_meV_per_atom": 97}, "notes_on_the_results": {"notes": ["By their coarse meshes of k-points, the list's energies can be several meV off.", "The runs in the list of orders had another structure, spin state or filling of the orbitals than the ground state, so their energies don't measure the coupling of its spins.", "The crystal's relaxation began in space group Cmcm with 12 atoms in the primitive cell, and didn't keep that symmetry.", "Another structure of this formula, one built by analogy with a form of LaCoAl₄, in space group Pmma, lies 68 meV per atom below the crystal.", "Spins are parallel out to 3.86 Å, and opposed in all of the Fe–Fe pairs at 4.18 Å and in all at 4.21 Å. The spins form alternating (102) layers, 2.6 Å apart.", "This is the lowest state found from 14 collinear starts. The list's distances and energies, per Fe, are from rougher runs with fewer k-points, on the structure to which parallel spins first relaxed. With the two compared states relaxed and with the full k-points, this state lies 60 meV per Fe below parallel spins. The order that is lowest in the list ends 27 meV per Fe above this one. The list leaves out further states, from −6.9 up.", "Parallel spins gain 30 meV per Fe in another structure, to which an opposed order led, and the comparison allows for that."]}}